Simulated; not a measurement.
{"series": "S in place of Al at the interfaces of RuAl (CsCl type)", "what_changes": "the other material or the faces that meet", "about": "These values are gathered from the members' own records, and the series may have further members that aren't given here. A pair of members is compared in the methods that have both. The methods disagree on it if two put it in opposite orders, each by more than any stated margin, and it's otherwise too close to tell if one is within that margin. Signs are counted likewise. A percentage is null where the mean size is within the margin. Agreement between methods doesn't show that they're right.", "quantities": [{"quantity": "segregation energy, in eV: the guest's lowest form at the interface less its lowest in the bulk, so negative where it's bound", "methods_and_checks": [{"for": ["coincidence interface of RuAl(110) with N-terminated TiN(111)", "coincidence interface of RuAl(110) with Si-terminated 3C-SiC(111)", "coincidence interface of RuAl(110) with Ti-terminated TiN(111)", "coincidence interface of RuAl(110) with Ti(0001)", "coincidence interface of RuAl(110) with Ta-terminated WC-type TaN(0001)", "metastable form of the coincidence interface of RuAl(110) with O-terminated α-quartz SiO2(0001)", "coincidence interface of RuAl(110) with O-terminated α-quartz SiO2(0001)"], "about": "r²SCAN relaxations, from a learned potential's search, with the other methods as single points on those structures, scaled to their own lattices. They're at 0 K, with one guest in a small periodic cell. A guest is kept to its named sort of site, in the bulk too, though it may prefer another. In our tests on 6 cases at interfaces, twice the area moved the lowest segregation energy by 0.04 eV on average (8% of the mean size, and at most 0.11 eV), and the change in the work of separation by 0.07 eV on average (8% of the mean size, and at most 0.18 eV). Harder searches on other potentials found a form over 0.05 eV lower, in the bulk or at the interface, in none of 20 random cases, and on the faces in 4 of 20. None of those tests had a compound wire or SiO2. Too few measurements could be compared to pass or fail our segregation energies at interfaces. Against the only one, a loosely measured enthalpy at Al's interface with Al₂O₃, r²SCAN bound the guest too weakly, by 57% of the measured size."}, {"for": ["coincidence interface of RuAl(110) with hcp Co(0001)"], "about": "A guest is kept to its named sort of site, in the bulk too, though it may prefer another. In our tests on 6 cases at interfaces, twice the area moved the lowest segregation energy by 0.04 eV on average (8% of the mean size, and at most 0.11 eV), and the change in the work of separation by 0.07 eV on average (8% of the mean size, and at most 0.18 eV). Harder searches on other potentials found a form over 0.05 eV lower, in the bulk or at the interface, in none of 20 random cases, and on the faces in 4 of 20. None of those tests had a compound wire or SiO2. Too few measurements could be compared to pass or fail our segregation energies at interfaces. Against the only one, a loosely measured enthalpy at Al's interface with Al₂O₃, r²SCAN bound the guest too weakly, by 57% of the measured size."}], "members": [{"member": "coincidence interface of RuAl(110) with N-terminated TiN(111)", "note": "In PBEsol, at the interface, there's no value. Another form or spin state lies over 0.05 eV below r²SCAN's lowest there, in that method.", "r²SCAN": -0.25, "RPBE": -0.4}, {"member": "coincidence interface of RuAl(110) with Si-terminated 3C-SiC(111)", "note": "In r²SCAN, at the interface, the cell without the guest is magnetic, which may be an artefact.", "r²SCAN": -1.07, "PBEsol": -0.89, "RPBE": -0.98}, {"member": "coincidence interface of RuAl(110) with hcp Co(0001)"}, {"member": "coincidence interface of RuAl(110) with Ti-terminated TiN(111)", "r²SCAN": -1.19, "PBEsol": -1.14, "RPBE": -1.16}, {"member": "coincidence interface of RuAl(110) with Ti(0001)", "r²SCAN": -0.51, "PBEsol": -0.42, "RPBE": -0.5}, {"member": "coincidence interface of RuAl(110) with Ta-terminated WC-type TaN(0001)", "r²SCAN": -1.13, "PBEsol": -1.06, "RPBE": -1.11}, {"member": "metastable form of the coincidence interface of RuAl(110) with O-terminated α-quartz SiO2(0001)", "note": "The clean interface is only metastable. In r²SCAN, at the interface, the final single point has forces of up to 0.41 eV/Å, so the form may lie somewhat lower. In r²SCAN and RPBE, at the interface, the cell without the guest is magnetic, which may be an artefact. The clean interface already has Ru on sites of the crystal's Al (0.5 to 2.6 Å from the plane). Sites here are named by their atoms in the clean cell. So a guest or vacancy in such an atom's place is really on the other sublattice, and its binding includes that antisite's removal, while the other element in its place restores the crystal's order.", "r²SCAN": -1.49, "PBEsol": -0.96, "RPBE": -1.66}, {"member": "coincidence interface of RuAl(110) with O-terminated α-quartz SiO2(0001)", "note": "In r²SCAN, at the interface, the final single point has forces of up to 0.26 eV/Å, so the form may lie somewhat lower. In r²SCAN and RPBE, at the interface, the cell without the guest is magnetic, which may be an artefact. The clean interface already has Ru on sites of the crystal's Al (2.4 to 2.6 Å from the plane). Sites here are named by their atoms in the clean cell. So a guest or vacancy in such an atom's place is really on the other sublattice, and its binding includes that antisite's removal, while the other element in its place restores the crystal's order.", "r²SCAN": -1.48, "PBEsol": -1.06, "RPBE": -1.55}]}, {"quantity": "change in the ideal work of separation, in eV for each guest, when the interface is parted into two free faces, with the guest on the face of the wire", "methods_and_checks": [{"for": ["coincidence interface of RuAl(110) with N-terminated TiN(111)", "coincidence interface of RuAl(110) with Si-terminated 3C-SiC(111)", "coincidence interface of RuAl(110) with Ti-terminated TiN(111)", "coincidence interface of RuAl(110) with Ti(0001)", "coincidence interface of RuAl(110) with Ta-terminated WC-type TaN(0001)", "metastable form of the coincidence interface of RuAl(110) with O-terminated α-quartz SiO2(0001)", "coincidence interface of RuAl(110) with O-terminated α-quartz SiO2(0001)"], "about": "r²SCAN relaxations, from a learned potential's search, with the other methods as single points on those structures, scaled to their own lattices. They're at 0 K, with one guest in a small periodic cell. A guest is kept to its named sort of site, in the bulk too, though it may prefer another. In our tests on 6 cases at interfaces, twice the area moved the lowest segregation energy by 0.04 eV on average (8% of the mean size, and at most 0.11 eV), and the change in the work of separation by 0.07 eV on average (8% of the mean size, and at most 0.18 eV). Harder searches on other potentials found a form over 0.05 eV lower, in the bulk or at the interface, in none of 20 random cases, and on the faces in 4 of 20. None of those tests had a compound wire or SiO2. This sort missed its lab check, of the sign of a guest's effect on adhesion. With the guest in the lowest form that counted on either face, r²SCAN (in some cases r²SCAN+rVV10) had the right sign in 12 of 13 cases where it lowers a measured adhesion, and in 6 of 11 where it raises one (3 of 11 before we found values on oxides' faces unsound, and stopped counting them). With the guest kept on the wire's face those were 9 of 13 and 9 of 11. Most of the measurements are loose, and a bare face can be far more reactive than a real one."}, {"for": ["coincidence interface of RuAl(110) with hcp Co(0001)"], "about": "A guest is kept to its named sort of site, in the bulk too, though it may prefer another. In our tests on 6 cases at interfaces, twice the area moved the lowest segregation energy by 0.04 eV on average (8% of the mean size, and at most 0.11 eV), and the change in the work of separation by 0.07 eV on average (8% of the mean size, and at most 0.18 eV). Harder searches on other potentials found a form over 0.05 eV lower, in the bulk or at the interface, in none of 20 random cases, and on the faces in 4 of 20. None of those tests had a compound wire or SiO2. This sort missed its lab check, of the sign of a guest's effect on adhesion. With the guest in the lowest form that counted on either face, r²SCAN (in some cases r²SCAN+rVV10) had the right sign in 12 of 13 cases where it lowers a measured adhesion, and in 6 of 11 where it raises one (3 of 11 before we found values on oxides' faces unsound, and stopped counting them). With the guest kept on the wire's face those were 9 of 13 and 9 of 11. Most of the measurements are loose, and a bare face can be far more reactive than a real one."}], "members": [{"member": "coincidence interface of RuAl(110) with N-terminated TiN(111)", "note": "In PBEsol, at the interface, there's no value. Another form or spin state lies over 0.05 eV below r²SCAN's lowest there, in that method. In r²SCAN, on the faces, the cell without the guest is magnetic, which may be an artefact. In r²SCAN, on the faces, the final single point has forces of up to 0.30 eV/Å, so the form may lie somewhat lower.", "r²SCAN": -1.14, "RPBE": -0.99}, {"member": "coincidence interface of RuAl(110) with Si-terminated 3C-SiC(111)", "note": "In r²SCAN, at the interface, the cell without the guest is magnetic, which may be an artefact. In r²SCAN, PBEsol and RPBE, on the faces, the cell without the guest is magnetic, and the guest can change its moments. ", "r²SCAN": -0.37, "PBEsol": -0.41, "RPBE": -0.46}, {"member": "coincidence interface of RuAl(110) with hcp Co(0001)"}, {"member": "coincidence interface of RuAl(110) with Ti-terminated TiN(111)", "note": "In r²SCAN, PBEsol and RPBE, on the faces, the cell without the guest is magnetic, and the guest can change its moments. The clean RuAl parts more easily within itself, so this isn't where the joint would break, and its own atoms may also gain by staying on the other face.", "r²SCAN": -0.22, "PBEsol": -0.14, "RPBE": -0.26}, {"member": "coincidence interface of RuAl(110) with Ti(0001)", "note": "In r²SCAN, PBEsol and RPBE, on the faces, the cell without the guest is magnetic, and the guest can change its moments. The clean RuAl parts more easily within itself, so this isn't where the joint would break, and its own atoms may also gain by staying on the other face.", "r²SCAN": -0.95, "PBEsol": -0.89, "RPBE": -0.94}, {"member": "coincidence interface of RuAl(110) with Ta-terminated WC-type TaN(0001)", "note": "In r²SCAN, on the faces, the cell without the guest is magnetic, which may be an artefact. In r²SCAN, on the faces, the final single point has forces of up to 0.53 eV/Å, so the form may lie somewhat lower. The clean RuAl parts more easily within itself, so this isn't where the joint would break, and its own atoms may also gain by staying on the other face.", "r²SCAN": -0.34, "PBEsol": -0.27, "RPBE": -0.36}, {"member": "metastable form of the coincidence interface of RuAl(110) with O-terminated α-quartz SiO2(0001)", "note": "The clean interface is only metastable. In r²SCAN, at the interface, the final single point has forces of up to 0.41 eV/Å, so the form may lie somewhat lower. In r²SCAN and RPBE, at the interface, the cell without the guest is magnetic, which may be an artefact. In r²SCAN, PBEsol and RPBE, on the faces, the cell without the guest is magnetic, and the guest can change its moments. The clean RuAl parts more easily within itself, so this isn't where the joint would break, and its own atoms may also gain by staying on the other face. So its faces are metastable, and the value of a guest that disturbs them is unsure by up to about 2.1 eV. The bare oxygen-rich face is far more reactive than a real one, and the lowest way of pairing its oxygens wasn't searched for. The clean interface already has Ru on sites of the crystal's Al (0.5 to 2.6 Å from the plane). Sites here are named by their atoms in the clean cell. So a guest or vacancy in such an atom's place is really on the other sublattice, and its binding includes that antisite's removal, while the other element in its place restores the crystal's order.", "r²SCAN": -1.18, "PBEsol": -1.32, "RPBE": -1.05}, {"member": "coincidence interface of RuAl(110) with O-terminated α-quartz SiO2(0001)", "note": "In r²SCAN, at the interface, the final single point has forces of up to 0.26 eV/Å, so the form may lie somewhat lower. In r²SCAN and RPBE, at the interface, the cell without the guest is magnetic, which may be an artefact. In r²SCAN and RPBE, on the faces, the cell without the guest is magnetic, which may be an artefact. The clean RuAl parts more easily within itself, so this isn't where the joint would break, and its own atoms may also gain by staying on the other face. So its faces are metastable, and the value of a guest that disturbs them is unsure by up to about 1.3 eV. The bare oxygen-rich face is far more reactive than a real one, and the lowest way of pairing its oxygens wasn't searched for. The clean interface already has Ru on sites of the crystal's Al (2.4 to 2.6 Å from the plane). Sites here are named by their atoms in the clean cell. So a guest or vacancy in such an atom's place is really on the other sublattice, and its binding includes that antisite's removal, while the other element in its place restores the crystal's order.", "r²SCAN": -0.99, "PBEsol": -1.05, "RPBE": -0.98}]}, {"quantity": "change in the ideal work of separation, in eV for each guest, when the interface is parted into two free faces, with the guest on the face of the other material", "methods_and_checks": [{"for": ["coincidence interface of RuAl(110) with N-terminated TiN(111)", "coincidence interface of RuAl(110) with Si-terminated 3C-SiC(111)", "coincidence interface of RuAl(110) with Ti-terminated TiN(111)", "coincidence interface of RuAl(110) with Ti(0001)", "coincidence interface of RuAl(110) with Ta-terminated WC-type TaN(0001)"], "about": "r²SCAN relaxations, from a learned potential's search, with the other methods as single points on those structures, scaled to their own lattices. They're at 0 K, with one guest in a small periodic cell. A guest is kept to its named sort of site, in the bulk too, though it may prefer another. In our tests on 6 cases at interfaces, twice the area moved the lowest segregation energy by 0.04 eV on average (8% of the mean size, and at most 0.11 eV), and the change in the work of separation by 0.07 eV on average (8% of the mean size, and at most 0.18 eV). Harder searches on other potentials found a form over 0.05 eV lower, in the bulk or at the interface, in none of 20 random cases, and on the faces in 4 of 20. None of those tests had a compound wire or SiO2. This sort missed its lab check, of the sign of a guest's effect on adhesion. With the guest in the lowest form that counted on either face, r²SCAN (in some cases r²SCAN+rVV10) had the right sign in 12 of 13 cases where it lowers a measured adhesion, and in 6 of 11 where it raises one (3 of 11 before we found values on oxides' faces unsound, and stopped counting them). With the guest kept on the wire's face those were 9 of 13 and 9 of 11. Most of the measurements are loose, and a bare face can be far more reactive than a real one."}, {"for": ["coincidence interface of RuAl(110) with hcp Co(0001)"], "about": "A guest is kept to its named sort of site, in the bulk too, though it may prefer another. In our tests on 6 cases at interfaces, twice the area moved the lowest segregation energy by 0.04 eV on average (8% of the mean size, and at most 0.11 eV), and the change in the work of separation by 0.07 eV on average (8% of the mean size, and at most 0.18 eV). Harder searches on other potentials found a form over 0.05 eV lower, in the bulk or at the interface, in none of 20 random cases, and on the faces in 4 of 20. None of those tests had a compound wire or SiO2. This sort missed its lab check, of the sign of a guest's effect on adhesion. With the guest in the lowest form that counted on either face, r²SCAN (in some cases r²SCAN+rVV10) had the right sign in 12 of 13 cases where it lowers a measured adhesion, and in 6 of 11 where it raises one (3 of 11 before we found values on oxides' faces unsound, and stopped counting them). With the guest kept on the wire's face those were 9 of 13 and 9 of 11. Most of the measurements are loose, and a bare face can be far more reactive than a real one."}], "members": [{"member": "coincidence interface of RuAl(110) with N-terminated TiN(111)", "note": "In PBEsol, at the interface, there's no value. Another form or spin state lies over 0.05 eV below r²SCAN's lowest there, in that method. In r²SCAN, on the faces, the cell without the guest is magnetic, which may be an artefact. In r²SCAN, on the faces, the final single point has forces of up to 0.30 eV/Å, so the form may lie somewhat lower.", "r²SCAN": 2.28, "RPBE": 2.19}, {"member": "coincidence interface of RuAl(110) with Si-terminated 3C-SiC(111)", "note": "In r²SCAN, at the interface, the cell without the guest is magnetic, which may be an artefact. In r²SCAN, PBEsol and RPBE, on the faces, the cell without the guest is magnetic, and the guest can change its moments. ", "r²SCAN": 0.35, "PBEsol": 0.65, "RPBE": 0.08}, {"member": "coincidence interface of RuAl(110) with hcp Co(0001)"}, {"member": "coincidence interface of RuAl(110) with Ti-terminated TiN(111)", "note": "In r²SCAN, PBEsol and RPBE, on the faces, the cell without the guest is magnetic, and the guest can change its moments. The clean RuAl parts more easily within itself, so this isn't where the joint would break, and its own atoms may also gain by staying on the other face.", "r²SCAN": -0.86, "PBEsol": -0.08, "RPBE": -0.8}, {"member": "coincidence interface of RuAl(110) with Ti(0001)", "note": "In r²SCAN, PBEsol and RPBE, on the faces, the cell without the guest is magnetic, and the guest can change its moments. The clean RuAl parts more easily within itself, so this isn't where the joint would break, and its own atoms may also gain by staying on the other face.", "r²SCAN": -1.4, "PBEsol": -0.75, "RPBE": -1.33}, {"member": "coincidence interface of RuAl(110) with Ta-terminated WC-type TaN(0001)", "note": "In r²SCAN, on the faces, the cell without the guest is magnetic, which may be an artefact. In r²SCAN, on the faces, the final single point has forces of up to 0.53 eV/Å, so the form may lie somewhat lower. The clean RuAl parts more easily within itself, so this isn't where the joint would break, and its own atoms may also gain by staying on the other face.", "r²SCAN": -1.04, "PBEsol": -0.48, "RPBE": -1.13}]}]}